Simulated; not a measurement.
{"formula": "BaCoO2", "space_group": "P3_121", "property": "altermagnetism and spin splitting", "method": {"name": "r²SCAN+U (U = 2.3 eV on Co)", "program": "dft", "known_error": "Its classing of a given order agreed with a second analysis for all 137 antiferromagnets in our tests, so it is as sure as the calculated order and structure."}, "notes": ["The remaining notes are on the crystal's structure and ground state.", "In our tests on oxides, the gap in r²SCAN with a U missed measured ones by 0.5 eV on average, and was about as often too wide as too narrow.", "r²SCAN+U can choose the wrong magnetic order, or give one to a crystal that really has none."], "values": {"is_altermagnet": false, "largest_spin_moment_within_a_sphere_μB": 2.38}, "structure": {"cell": {"a": 5.886, "c": 6.731}, "sites": [["Ba", "3a", 0.346, 0, "1/3"], ["Co", "3b", 0.4152, 0, "5/6"], ["O", "6c", 0.1258, 0.7001, 0.959]], "relaxed_in": "r²SCAN+U (U = 2.3 eV on Co)", "starting_structure": "a calculated one from the Materials Project"}, "ground_state": {"method": "r²SCAN+U", "program": "dft", "energy_above_hull_meV_per_atom": 0, "magnetic_order": "antiferromagnetic"}, "notes_on_the_results": {"notes": ["In the calculated order, spins are opposed in all of the Co–Co pairs at 3.80 Å and in all at 4.79 Å. The real crystal's pattern can be another.", "It isn't an altermagnet, since a translation takes one spin's atoms to the other's, which makes the two spins' bands the same at every k-point. None of the orders that were searched is one."]}}